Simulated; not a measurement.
{"formula": "KTa(PO4)2", "space_group": "P-3", "property": "Bader charges", "method": {"name": "r²SCAN, with Bader's analysis of the density", "program": "our DFT code", "known_error": "In our tests on over 100 crystals, our DFT code's and VASP's mean charges of an element differed by 0.01 e in the median, and by about 0.3 e at most, in perchlorates, where our DFT code's match a calculation with all the electrons."}, "notes": ["Sites are numbered by element in the order of the structure's list, and are given only where an element's atoms differ by 0.05 e or more.", "A Bader charge is not an oxidation state: in a salt it's usually smaller, and in an alloy it also counts how the atoms share the space.", "Our own script averages the atoms' charges, and gives any maximum of the density on a bond between two like atoms of a non-metal or metalloid to those atoms.", "The values leave out spin–orbit coupling.", "The remaining notes are on the crystal's structure and ground state.", "In a wide-gap oxide of Ti, V, Nb, Ta, Mo or W, the gap in r²SCAN is typically 0 to 15% below the measured edge of absorption, by our tests."], "values": {"mean_charges_e": {"K": 0.92, "Ta": 3.16, "P": 3.89, "O": -1.48}, "charges_of_unlike_sites_e": {"O1": -1.54, "O2": -1.46}, "mean_basin_volumes_Å3": {"K": 22.1, "Ta": 8.8, "P": 2.9, "O": 17.0}}, "structure": {"cell": {"a": 5.023, "c": 8.233}, "sites": [["K", "1a", 0, 0, 0], ["Ta", "1b", 0, 0, 0.5], ["P", "2d", "1/3", "2/3", 0.2857], ["O", "2d", "1/3", "2/3", 0.1065], ["O", "6g", 0.0926, 0.3517, 0.36]], "relaxed_in": "r²SCAN", "starting_structure": "a calculated one from the Open Quantum Materials Database"}, "ground_state": {"method": "r²SCAN", "program": "our DFT code", "energy_above_hull_meV_per_atom": 0, "magnetic_order": "none"}, "notes_on_the_results": {"notes": ["The basins leave out 4% of the cell, where the density is under 0.001 electrons per bohr³."]}, "run_times": {"this_property": ["Our DFT code, r²SCAN single point with Bader charges (12 atoms, 288 k-points): 28 s on 4 vCPUs (Intel Xeon)."]}}